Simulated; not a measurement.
{"formula": "La2RuIr3Ga4", "space_group": "P-4m2", "property": "Mössbauer parameters", "of": {"nucleus": "193Ir"}, "method": {"name": "r²SCAN", "program": "dft", "known_error": "These runs use's own PAW data, which differ from the ground state's."}, "notes": ["Spin–orbit coupling is left out, which can move the gradients at and beside Ir. In our tests it moved some heavy elements' by next to nothing, and Bi's in Bi₂Se₃ by over half."], "structure": {"cell": {"a": 4.373, "c": 9.927}, "sites": [["La", "2g", 0, 0.5, 0.2321], ["Ru", "1a", 0, 0, 0], ["Ir", "1b", 0.5, 0.5, 0], ["Ir", "2g", 0, 0.5, 0.626], ["Ga", "1c", 0.5, 0.5, 0.5], ["Ga", "1d", 0, 0, 0.5], ["Ga", "2g", 0, 0.5, 0.879]], "relaxed_in": "r²SCAN", "starting_structure": "a calculated one from the Alexandria database"}, "values": {"sites": {"Ir1": {"isomer_shift_mm_per_s": 0.26, "quadrupole_splitting_mm_per_s": 6.33, "Vzz_1e21_V_per_m2": 41.1, "asymmetry": 0, "Vzz_axis": "along c"}, "Ir2": {"isomer_shift_mm_per_s": 1.05, "quadrupole_splitting_mm_per_s": -1.46, "Vzz_1e21_V_per_m2": -9.49, "asymmetry": 0.02, "Vzz_axis": "along c (towards a neighbouring Ga)"}}, "mean_isomer_shift_mm_per_s": 0.78}, "ground_state": {"method": "r²SCAN", "program": "dft", "energy_above_hull_meV_per_atom": 8, "magnetic_order": "none"}, "notes_on_the_results": {"notes": ["The parameters are for atoms at rest. Velocities are for the γ ray of 73 keV. The splitting has the sign of eQVzz, for the ground level's tabulated quadrupole moment Q of +751 mb (Stone, IAEA, INDC(NDS)-0833, 2021). A site's number counts its element's sites in the structure's order.", "By Löwdin's projections in the DFT code, Ir1's d orbitals hold 8.10 electrons, and dxy + dx²−y² − (dxz + dyz)/2 − dz² is −0.16, with z along the axis of Vzz; Ir2's d orbitals hold 8.20 electrons, and dxy + dx²−y² − (dxz + dyz)/2 − dz² is −0.03, with z along the axis of Vzz. These counts move charge from anions to cations, so they compare only between sites with like neighbours, and to about 0.03 electron. A positive imbalance makes Vzz more positive, but uneven p orbitals, which aren't counted, often outweigh it.", "The isomer shift is against Ir metal, from the density at the nucleus by a straight line that is fitted to the measured shifts of 7 sites. So few sites make the known error itself unsure, and five of them are complex ions, which we calculated in salts of our own choice."]}, "run_times": {"this_property": ["r²SCAN single point with electric field gradients (10 atoms, 2,028 k-points): 4.2 min on 4 vCPUs (Intel Xeon).", "r²SCAN single point with electric field gradients on a coarser k-mesh as a check (10 atoms, 968 k-points): 59 s on 4 vCPUs (Intel Xeon).", "r²SCAN single point (10 atoms, 486 k-points): 44 s on 4 vCPUs (AMD EPYC).", "Together these used 24 vCPU-minutes."]}}